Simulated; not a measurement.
{"material": "amorphous SiO₂/largely crystalline HfO₂ with an oxide layer of 50% Ag and 50% Lu, at 10.9×10¹⁴ cations/cm²", "family": "thinner and thicker dipole layers between amorphous silica and largely crystalline hafnia", "design": {"dopant": "Lu", "codopant": "Ag", "share": 50, "cations": 12}, "added_cations_1e14_per_cm2": {"Ag": 5.44, "Lu": 5.44}, "method": "Learned potentials made this structure. NEP89 quenched the two films, and PET-MAD relaxed them, and then, with every mass set to 25 u, melted the middle of the stack at 5000 K, held it at 3200 K for 4.5 ps, cooled it to 1400 K in 9 ps and then to 100 K, and relaxed it. r²SCAN at 500 eV (PAW, Γ point, dipole correction) then relaxed it for up to 12 steps, towards 0.12 eV/Å. Atoms tagged 0 stayed where the potentials put them, and those tagged 2 moved as one body. The undoped stacks' and crystalline oxides' values were calculated beforehand in the DFT code, with the same PAW files. A threshold shift is the vacuum step of a blank, which is the same stack with a layer of HfO₂, less this stack's. The blank's layer has as many cations as this one. What HSE06 adds to the blank is taken from a blank with eight. No cell was tested for whether bonds still join the silica to the hafnia.", "check_against_measurements": "At this dose the method failed its check. With La, Al and Y, mean shifts from the blank were 0.37 V off, where predicting no shift gives 0.29, though the three came out in the measured order. From the stack with no layer, which wasn't the check's zero, they were 0.20 V off. The measured values were interpolated or scaled from other doses, and the other elements and quantities are unchecked at this one. No measured shift was compared for Ag. No measured shift was compared for Lu.", "limits": "There is no silicon channel, gate metal or fixed charge, and the layer was put at the interface by hand. The potentials have no explicit long-range electrostatics. PET-MAD's energies favour large dipoles more than r²SCAN's do, so it probably exaggerates differences between layers. The slab's free faces can set its gap. The melt's height is fixed by an assumed volume for each oxide, which the added thickness mostly repeats.", "note": "This is one small glass. Its step scatters from glass to glass by 0.6 to 1.2 V, depending on the layer, so only the mean of many is a prediction. A state's shares are as the DFT code divides it among the atoms, and another division would give other shares.", "zero_of_the_shifts": "The blank only adds HfO₂ to HfO₂, which should shift nothing, yet its vacuum step lies 0.41 ± 0.05 V from that of the stack with no layer, for an unknown cause. So the zero of these shifts is unsure by about that much, and those from the blank were mostly more negative than the measured ones.", "threshold_shift_of_all_cells_V": {"mean": -1.001, "standard_error": 0.092, "cells": 122, "mean_from_the_stack_with_no_layer": -0.573}, "r2SCAN": {"vacuum_step_hafnia_less_silica_eV": -1.471, "slab_gap_eV": 2.637, "highest_filled_state_shares": {"O": 0.46, "Si": 0.01, "Hf": 0.02, "Ag": 0.5, "Lu": 0.02}, "lowest_empty_state_shares": {"O": 0.45, "Si": 0.02, "Hf": 0.05, "Ag": 0.43, "Lu": 0.04}, "threshold_shift_V": 0.186, "largest_force_left_eV_per_angstrom": 0.158, "dopants": {"Ag": {"effective_coordination_number": 3.01, "oxygen_bond_angstrom": 2.289, "share_of_its_oxygens_on_Si": 0.4, "share_of_its_oxygens_on_Hf": 0.6}, "Lu": {"effective_coordination_number": 4.93, "oxygen_bond_angstrom": 2.184, "share_of_its_oxygens_on_Si": 0.31, "share_of_its_oxygens_on_Hf": 0.69}}, "Si_O_Si_bridges": 41, "oxygens_on_one_Si": 14, "O_O_bonds": 0}, "structure_from_the_learned_potentials": {"cell_angstrom": [10.5, 10.5, 30.0], "elements": "O O Si Si Si Si O Si O O O Si O O O O O O O O Si Si Si Si O O O O O O O Si O O O O O O Si O Si O O O Si Si Si Si O O Si Si Si O O O Si O O O O O O Si Si Si O O O O O O Hf O O O Hf O Hf O O Hf Hf O Hf O O O O Hf O Hf Hf O O O O O O O O O O O O O O O O Hf O O Hf Hf O Hf O O O O Hf Hf Hf O Hf Hf Hf Hf O O O O O O Hf O O O O Hf Hf O O Hf Ag O O O Lu Lu Lu O O O O O O Ag Lu Ag Lu Ag O Lu O Ag Ag O", "tags": "010000111110011101010010010000100010011011011011111011111011000100110000112111222221222122211122112221212111111212222112121212211211222112112121111111111111111111111111", "positions_angstrom": [[1.488, 1.186, 7.018], [3.597, 1.325, 10.126], [5.208, 3.607, 6.362], [2.001, 6.512, 8.583], [0.108, 1.765, 7.712], [2.524, 10.424, 6.792], [7.91, 7.878, 10.664], [6.55, 3.999, 15.586], [2.106, 3.164, 11.291], [3.745, 9.088, 12.694], [5.518, 3.248, 14.609], [10.142, 4.735, 8.012], [2.964, 9.984, 8.311], [10.207, 8.279, 9.626], [4.719, 9.498, 10.224], [8.106, 3.794, 15.091], [0.076, 7.246, 5.218], [0.131, 6.738, 11.812], [6.92, 10.474, 6.23], [8.711, 9.032, 13.394], [5.449, 0.636, 6.564], [6.545, 5.991, 6.504], [4.48, 5.936, 11.607], [3.738, 6.014, 6.227], [5.057, 3.62, 7.978], [5.247, 4.922, 12.648], [7.717, 6.801, 5.748], [5.443, 2.107, 5.885], [2.614, 6.814, 5.394], [1.752, 9.341, 5.86], [2.076, 7.191, 10.019], [5.653, 4.68, 9.042], [9.348, 0.839, 7.203], [1.266, 7.563, 7.587], [1.485, 9.171, 14.13], [9.539, 5.99, 7.192], [3.376, 6.123, 7.812], [5.35, 7.32, 11.686], [8.226, 3.834, 10.393], [9.103, 8.836, 6.333], [2.232, 9.682, 12.744], [0.193, 1.578, 9.332], [10.342, 3.314, 7.232], [7.761, 1.069, 13.557], [4.502, 3.673, 13.412], [9.23, 7.217, 6.148], [3.081, 1.935, 11.54], [7.373, 10.012, 13.52], [4.546, 5.338, 10.082], [9.156, 4.532, 9.268], [9.645, 1.318, 10.577], [4.172, 0.146, 9.19], [5.045, 8.923, 11.698], [6.676, 4.045, 10.071], [8.357, 2.242, 10.276], [1.304, 9.14, 11.544], [0.773, 7.836, 10.761], [7.96, 9.428, 8.428], [10.19, 1.802, 12.015], [9.073, 10.32, 10.644], [6.523, 4.466, 5.936], [3.907, 4.44, 5.799], [3.986, 0.092, 6.045], [8.709, 8.964, 9.818], [1.427, 7.761, 5.97], [8.323, 10.082, 7.001], [3.011, 4.088, 13.933], [8.589, 4.478, 11.831], [5.176, 6.732, 6.037], [1.083, 5.178, 8.623], [6.45, 5.825, 8.154], [5.37, 0.556, 8.184], [9.602, 4.321, 18.837], [0.612, 6.739, 15.824], [7.565, 4.248, 22.959], [6.624, 9.589, 14.919], [10.303, 7.497, 17.782], [0.638, 5.83, 18.761], [7.566, 8.029, 24.338], [0.57, 6.782, 22.757], [4.065, 4.254, 22.969], [5.816, 5.364, 23.242], [4.063, 8.032, 24.344], [0.745, 3.394, 19.824], [5.816, 0.12, 23.251], [0.565, 4.253, 22.968], [9.315, 1.483, 24.731], [10.439, 3.707, 17.09], [2.314, 1.488, 24.738], [4.065, 2.784, 24.362], [5.815, 1.485, 24.729], [0.721, 6.43, 20.658], [5.735, 9.547, 19.404], [8.931, 2.523, 19.59], [2.315, 9.18, 24.775], [2.315, 3.932, 24.782], [1.879, 7.951, 20.367], [8.947, 5.89, 17.282], [9.312, 3.928, 24.78], [0.568, 9.507, 22.959], [4.058, 1.535, 22.775], [3.449, 2.732, 19.244], [2.314, 6.738, 24.722], [10.268, 1.285, 14.937], [7.564, 1.53, 22.773], [7.679, 5.053, 19.335], [1.021, 0.873, 18.762], [4.114, 8.912, 20.292], [9.231, 0.459, 21.115], [7.46, 1.535, 20.531], [6.144, 10.498, 21.076], [4.053, 6.783, 22.758], [9.291, 2.349, 13.699], [0.567, 8.03, 24.343], [5.817, 9.176, 24.77], [2.315, 0.126, 23.256], [7.565, 9.503, 22.952], [6.397, 7.593, 19.297], [6.834, 0.666, 18.676], [4.063, 9.507, 22.959], [10.109, 8.291, 14.643], [0.565, 2.783, 24.363], [4.32, 3.907, 20.549], [9.316, 6.733, 24.71], [0.341, 1.564, 20.586], [9.315, 5.364, 23.242], [2.315, 5.37, 23.247], [2.408, 9.718, 19.408], [4.18, 10.361, 18.339], [5.818, 3.93, 24.781], [5.92, 2.828, 20.261], [1.969, 0.327, 21.043], [5.813, 6.736, 24.709], [0.567, 1.535, 22.776], [7.565, 2.781, 24.359], [2.456, 5.357, 21.13], [9.42, 5.434, 21.122], [9.314, 9.173, 24.768], [9.434, 8.8, 16.403], [7.753, 6.579, 20.571], [9.317, 0.12, 23.252], [9.365, 7.586, 19.678], [7.563, 6.776, 22.755], [9.774, 5.092, 15.568], [2.546, 6.537, 14.479], [9.045, 6.567, 14.276], [2.376, 0.79, 12.53], [6.174, 5.581, 15.825], [8.498, 6.586, 12.165], [3.972, 6.903, 20.608], [4.906, 1.898, 17.91], [5.74, 5.578, 21.193], [4.388, 2.405, 12.403], [0.087, 4.069, 14.009], [4.36, 5.299, 19.077], [3.206, 1.883, 16.648], [2.998, 6.144, 12.213], [10.236, 0.568, 16.947], [1.407, 4.71, 12.393], [7.333, 10.371, 16.751], [1.746, 2.74, 17.917], [2.357, 10.219, 16.164], [6.267, 3.467, 17.122], [6.163, 5.549, 17.993], [1.385, 8.77, 17.904], [6.44, 7.545, 15.206], [1.9, 2.156, 14.749], [6.314, 9.678, 12.332]]}, "structure_after_r2SCAN": {"cell_angstrom": [10.5, 10.5, 30.0], "elements": "O O Si Si Si Si O Si O O O Si O O O O O O O O Si Si Si Si O O O O O O O Si O O O O O O Si O Si O O O Si Si Si Si O O Si Si Si O O O Si O O O O O O Si Si Si O O O O O O Hf O O O Hf O Hf O O Hf Hf O Hf O O O O Hf O Hf Hf O O O O O O O O O O O O O O O O Hf O O Hf Hf O Hf O O O O Hf Hf Hf O Hf Hf Hf Hf O O O O O O Hf O O O O Hf Hf O O Hf Ag O O O Lu Lu Lu O O O O O O Ag Lu Ag Lu Ag O Lu O Ag Ag O", "tags": "010000111110011101010010010000100010011011011011111011111011000100110000112111222221222122211122112221212111111212222112121212211211222112112121111111111111111111111111", "positions_angstrom": [[1.488, 1.186, 7.018], [3.708, 1.398, 10.075], [5.208, 3.607, 6.362], [2.001, 6.512, 8.583], [0.108, 1.765, 7.712], [2.524, 10.424, 6.792], [7.991, 7.886, 10.698], [6.666, 4.487, 15.334], [2.26, 3.296, 11.147], [3.721, 9.18, 12.674], [5.551, 3.504, 14.653], [10.142, 4.735, 8.012], [2.964, 9.984, 8.311], [10.234, 8.317, 9.552], [4.688, 9.49, 10.213], [8.164, 4.301, 14.718], [0.076, 7.246, 5.218], [0.158, 6.666, 11.625], [6.92, 10.474, 6.23], [8.644, 9.667, 13.451], [5.449, 0.636, 6.564], [6.545, 5.991, 6.504], [4.577, 6.05, 11.596], [3.738, 6.014, 6.227], [5.057, 3.62, 7.978], [5.316, 4.983, 12.594], [7.717, 6.801, 5.748], [5.443, 2.107, 5.885], [2.614, 6.814, 5.394], [1.752, 9.341, 5.86], [2.118, 7.236, 9.989], [5.653, 4.68, 9.042], [9.348, 0.839, 7.203], [1.266, 7.563, 7.587], [1.468, 9.544, 14.064], [9.539, 5.99, 7.192], [3.376, 6.123, 7.812], [5.435, 7.434, 11.733], [8.208, 3.73, 10.305], [9.103, 8.836, 6.333], [2.228, 9.83, 12.648], [0.255, 1.564, 9.318], [10.342, 3.314, 7.232], [7.515, 1.581, 13.258], [4.536, 3.76, 13.377], [9.23, 7.217, 6.148], [3.181, 2.044, 11.458], [7.228, 10.506, 13.471], [4.615, 5.433, 10.082], [9.147, 4.556, 9.278], [9.674, 1.313, 10.526], [4.172, 0.146, 9.19], [5.05, 9.021, 11.709], [6.661, 3.996, 10.052], [8.366, 2.162, 10.076], [1.261, 9.126, 11.558], [0.785, 7.855, 10.688], [7.96, 9.428, 8.428], [10.171, 1.9, 11.935], [9.134, 10.311, 10.636], [6.523, 4.466, 5.936], [3.907, 4.44, 5.799], [3.986, 0.092, 6.045], [8.738, 8.977, 9.804], [1.427, 7.761, 5.97], [8.323, 10.082, 7.001], [3.037, 4.18, 13.809], [8.556, 4.275, 11.798], [5.176, 6.732, 6.037], [1.083, 5.178, 8.623], [6.45, 5.825, 8.154], [5.37, 0.556, 8.184], [9.926, 4.8, 18.596], [0.711, 7.138, 15.555], [8.109, 4.696, 22.621], [6.513, 10.218, 14.921], [10.582, 8.011, 17.527], [0.947, 6.322, 18.4], [8.109, 8.477, 24.0], [1.114, 7.231, 22.419], [4.609, 4.702, 22.631], [6.36, 5.813, 22.905], [4.607, 8.48, 24.006], [1.201, 3.953, 19.575], [6.359, 0.569, 22.913], [1.109, 4.701, 22.631], [9.859, 1.931, 24.393], [10.789, 4.226, 16.808], [2.858, 1.936, 24.4], [4.609, 3.232, 24.024], [6.359, 1.933, 24.391], [1.35, 6.68, 20.309], [6.13, 10.082, 19.018], [9.417, 2.96, 19.258], [2.859, 9.628, 24.437], [2.859, 4.381, 24.444], [2.383, 8.28, 19.948], [9.064, 6.266, 16.999], [9.855, 4.377, 24.442], [1.112, 9.955, 22.621], [4.601, 1.983, 22.438], [4.119, 3.267, 18.714], [2.858, 7.186, 24.384], [9.871, 1.67, 14.895], [8.108, 1.979, 22.435], [8.057, 5.508, 19.122], [1.529, 1.428, 18.46], [4.537, 9.471, 19.97], [9.75, 0.93, 20.789], [7.906, 1.99, 20.198], [6.674, 10.905, 20.726], [4.597, 7.231, 22.42], [9.143, 2.729, 13.448], [1.111, 8.478, 24.005], [6.361, 9.624, 24.432], [2.859, 0.574, 22.918], [8.109, 9.951, 22.614], [6.765, 8.11, 19.01], [7.108, 1.271, 18.327], [4.607, 9.956, 22.621], [10.054, 8.742, 14.421], [1.109, 3.232, 24.025], [4.905, 4.427, 20.133], [9.86, 7.181, 24.372], [0.822, 2.056, 20.286], [9.859, 5.812, 22.904], [2.859, 5.818, 22.909], [2.818, 10.161, 19.067], [4.523, 10.79, 17.907], [6.362, 4.378, 24.443], [6.496, 3.356, 20.334], [2.446, 0.773, 20.695], [6.357, 7.184, 24.371], [1.111, 1.983, 22.438], [8.109, 3.23, 24.021], [3.086, 5.741, 20.77], [9.93, 5.936, 20.754], [9.858, 9.622, 24.43], [9.513, 9.175, 16.224], [8.187, 7.079, 20.281], [9.86, 0.568, 22.914], [9.617, 8.136, 19.295], [8.107, 7.225, 22.417], [9.955, 5.49, 15.336], [2.518, 6.939, 14.244], [9.118, 6.973, 14.02], [2.373, 0.904, 12.34], [6.276, 6.069, 15.443], [8.554, 6.439, 12.052], [4.556, 7.429, 20.253], [5.236, 2.269, 17.169], [6.247, 6.096, 20.88], [4.457, 2.453, 12.412], [0.111, 4.345, 13.771], [4.933, 5.868, 18.718], [3.358, 2.307, 16.232], [3.1, 6.31, 12.18], [10.708, 1.262, 16.76], [1.554, 4.836, 12.258], [8.053, 11.06, 16.417], [2.202, 3.351, 17.647], [2.678, 10.605, 15.87], [6.617, 4.034, 16.901], [6.728, 6.183, 17.602], [1.621, 9.28, 17.622], [6.378, 8.13, 15.043], [1.671, 2.368, 14.566], [6.253, 9.886, 12.311]]}, "run_times": ["melt and quench of 2 cells with the learned potential PET-MAD, 64 runs (168 atoms): 2,308 to 5,326 s each on 4 vCPUs (AMD EPYC, Intel Xeon).", "r²SCAN relaxation, 125 runs (168 atoms): 147 to 1,434 s each on 16 vCPUs (AMD EPYC, Intel Xeon).", "HSE06 single point, 4 runs (168 atoms): 546 to 1,213 s each on 16 vCPUs (AMD EPYC, Intel Xeon)."]}